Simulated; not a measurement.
{"formula": "Ag2HF3", "space_group": "P-1", "property": "spin–orbit splittings at the band edges", "method": {"name": "r²SCAN with spin–orbit coupling", "program": "dft", "known_error": "In our tests on 11 semiconductors with no atom heavier than tellurium, r²SCAN's split-off energies were typically 5% under the measured ones (in Carrier and Wei, arXiv:cond-mat/0403409), while its gaps are usually too narrow, and its spin splittings have had only one test against measurement (Sakano et al., arXiv:1205.3005)."}, "notes": ["The bands, and so the gap, were made self-consistent with spin–orbit coupling, with no atom moved.", "The crystal has an inversion, which with time reversal keeps every level twofold, so no band's spins are split.", "Coordinates of k are in the reciprocal axes of the conventional cell.", "The remaining notes are on the crystal's structure and ground state.", "r²SCAN puts Cu's and Ag's filled d levels too high, so such a compound's gap is typically 1 to 2 eV too narrow, and can close."], "values": {"r²SCAN_gap_without_the_coupling_eV": 1.15, "r²SCAN_gap_with_the_coupling_eV": 1.03, "valence_top_at": "near k = (0.5, 0.5, 0.08)", "conduction_bottom_at": "Γ", "valence_spin_splitting_meV": 0, "valence_spin_splitting_coefficient_α_eV_Å": 0, "conduction_spin_splitting_meV": 0, "conduction_spin_splitting_coefficient_α_eV_Å": 0}, "structure": {"cell": {"a": 4.693, "b": 4.873, "c": 7.193, "alpha": 84.16, "beta": 72.69, "gamma": 74.08}, "sites": [["Ag", "2i", 0.0414, 0.2198, 0.0951], ["Ag", "2i", 0.2526, 0.2488, 0.4956], ["H", "2i", 0.4062, 0.727, 0.1928], ["F", "2i", 0.21, 0.7466, 0.5963], ["F", "2i", 0.2385, 0.6167, 0.1919], ["F", "2i", 0.4139, 0.1319, 0.8123]], "relaxed_in": "r²SCAN", "starting_structure": "a calculated one from the Alexandria database"}, "ground_state": {"method": "r²SCAN", "program": "dft", "energy_above_hull_meV_per_atom": 38, "magnetic_order": "none"}, "notes_on_the_results": {"notes": ["Without the coupling, the valence edge at the zone-boundary point k = (0.5, 0.5, 0) has three levels within 153 meV. With it, the second pair of levels there lies 207 meV lower than the first, and the third 343 meV lower. The closest fit to one threefold level has a split-off energy of 246 meV, with the reverse of the coupling's sign in p orbitals. That doesn't count as a value, since the fit misses one of the levels by 31 meV.", "Without the coupling, the conduction edge isn't a threefold level that lies clear of the other bands, so it gets no split-off energy."]}, "run_times": {"this_property": ["r²SCAN+SOC single point with band energies (12 atoms, 75 k-points, with a search for the band edges over many further k-points): 11 s on 16 vCPUs (AMD EPYC)."]}}